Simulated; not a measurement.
{"formula": "MgSnO3", "space_group": "R3c", "property": "piezoelectric response", "method": {"name": "r²SCAN, from the Berry phases and stresses of strained cells, the Born charges and the vibrations at Γ, at 0 K", "program": "dft", "known_error": "In our tests of r²SCAN on three crystals like wurtzite, d₃₃ was 2 to 20% from the measured one, and a soft crystal's coefficients, or those whose electrons' and atoms' parts largely cancel, can be much further off."}, "notes": ["The coefficients are the independent ones of one domain, in Voigt's notation, with x along a and y in the plane of a and b. e is for a held strain, and d for a free crystal.", "The values leave out spin–orbit coupling.", "The remaining notes are on the crystal's structure and ground state.", "The gap in r²SCAN is typically 20 to 30% too narrow, by our tests."], "caution": "Some of these results are doubtful; see the notes after them.", "values": {"largest_longitudinal_e_C_per_m2": 0.44, "largest_longitudinal_d_pC_per_N": 1.1, "largest_shear_d_pC_per_N": 1.3, "size_of_hydrostatic_d_pC_per_N": 2.2, "largest_longitudinal_g_mV_m_per_N": 10.2, "largest_thickness_coupling_k2_percent": 0.6, "largest_shear_thickness_coupling_k2_percent": 0.2, "largest_clamped_film_e31f_C_per_m2": 0.29, "largest_harvesting_figure_GPa": 0.8, "e_C_per_m2": {"e15": 0.07, "e22": 0.1, "e31": -0.36, "e33": -0.44}, "d_pC_per_N": {"d15": 0.7, "d22": 0.5, "d31": -0.5, "d33": -1.1}, "elastic_constants_GPa": {"C11": 314, "C12": 121, "C13": 107, "C33": 288, "C44": 102, "C14": 2.4}}, "structure": {"cell": {"a": 5.239, "c": 14.04}, "sites": [["Mg", "6a", 0, 0, 0], ["Sn", "6a", 0, 0, 0.209], ["O", "18b", 0.0355, 0.3634, 0.2741]], "relaxed_in": "r²SCAN", "starting_structure": "a calculated one from the Alexandria database"}, "ground_state": {"method": "r²SCAN", "program": "dft", "energy_above_hull_meV_per_atom": 6, "magnetic_order": "none"}, "notes_on_the_results": {"notes": ["The longitudinal e is largest in size along c, at −0.44 C/m². Of that, +0.13 comes from the electrons with the atoms held, and −0.57 from the atoms' shifts, to which the vibration at 263 cm⁻¹ (44% O, 34% Sn and 22% Mg, by kinetic energy) gives −0.92.", "A plate's most nearly longitudinal thickness vibration has a coupling k² of up to 0.6%, with the plate's normal along c. Along it, the static permittivity with the cell held is 12.4, and the stiffness against stretching is 288 GPa. A shear thickness vibration's k² is up to 0.2%, with the normal along a.", "In a film that its substrate holds in the plane, the transverse coefficient e₃₁,f, which is the charge on its faces for a stretch in the plane, is up to 0.29 C/m² in size, with the film's normal along (x, y, z) = (0.00, −0.63, 0.78). The harvesting figure e₃₁,f²/ε is up to 0.8 GPa, with the normal along (x, y, z) = (0.00, −0.66, 0.75), where the film's relative permittivity is 11.2.", "In size, the largest longitudinal d is 1.1 pC/N, along c. The largest voltage coefficient g of a plate with electrodes on its faces, which is d over the free crystal's permittivity, both along its normal, is 10.2 mV m/N, along c. The largest shear coefficient of any cut is 1.3 pC/N in size, with the field along a, and the shear in a plane that contains the field. The hydrostatic coefficient, which is the polarisation that an equal pressure on all sides gives, is 2.2 pC/N in size. For a field along the polar axis, in whichever sense gives the larger result, the least of the three principal strain coefficients is 0.5 pC/N. That is no further from zero than its error of 0.8 pC/N, so its sign isn't settled."]}, "run_times": {"this_property": ["r²SCAN DFPT Γ-point phonons, permittivity and Born charges with their ground state (10 atoms, 108 k-points, 144-point k-mesh for the field's response in a reduced basis): 67 s on 16 vCPUs (AMD EPYC).", "r²SCAN single point with Berry-phase polarisation, 5 runs (10 atoms, 5×5×5 k-mesh): 12 to 20 s each on 4 vCPUs (AMD EPYC), summing to 88 s.", "Together these used 24 vCPU-minutes."]}}